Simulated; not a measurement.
{"formula": "Ni4Ir2Pt3", "space_group": "C2/m", "property": "electric field gradients and quadrupole couplings", "method": {"name": "r²SCAN", "program": "our DFT code", "known_error": "These runs use our DFT code's usual PAW data, as the ground state did."}, "notes": ["The gradients are for atoms at rest. Vzz is the tensor's principal value of largest size. A coupling is the size of eQVzz/h, for the isotope's tabulated quadrupole moment Q (Stone, IAEA, INDC(NDS)-0833, 2021). A site's number counts its element's sites in the structure's order.", "Spin–orbit coupling is left out, which can move the gradients at and beside Ir and Pt. In our tests it moved some heavy elements' by next to nothing, and Bi's in Bi₂Se₃ by over half.", "The gradients are those of the magnetic state, whose order, uneven filling of the orbitals or slight distortion can give a site a gradient or an asymmetry that the structure's symmetry forbids. Where it makes a site's atoms differ, the largest is given. An NQR line leaves out the hyperfine field of that order, which would split it.", "The remaining notes are on the crystal's structure and ground state.", "r²SCAN can give a metal moments that are too large, or that the real one lacks, and can choose the wrong order."], "structure": {"cell": {"a": 13.787, "b": 2.689, "c": 6.441, "beta": 90.15}, "sites": [["Ni", "4i", 0.2211, 0, 0.3319], ["Ni", "4i", 0.4411, 0, 0.6686], ["Ir", "4i", 0.3306, 0, 0.9944], ["Pt", "2a", 0, 0, 0], ["Pt", "4i", 0.1123, 0, 0.6502]], "relaxed_in": "r²SCAN", "starting_structure": "a calculated one from the Alexandria database"}, "values": {"sites": {"Ni1": {"Vzz_1e21_V_per_m2": 1.11, "asymmetry": 0.74, "isotope": "61Ni", "quadrupole_coupling_size_MHz": 4.34, "highest_NQR_line_MHz": 2.36}, "Ni2": {"Vzz_1e21_V_per_m2": 2.17, "asymmetry": 0.07, "isotope": "61Ni", "quadrupole_coupling_size_MHz": 8.51, "highest_NQR_line_MHz": 4.26}, "Ir": {"Vzz_1e21_V_per_m2": 2.16, "asymmetry": 0.69, "Vzz_axis": "along c", "isotope": "191Ir", "quadrupole_coupling_size_MHz": 42.7, "highest_NQR_line_MHz": 23.0}, "Pt1": {"Vzz_1e21_V_per_m2": 1.88, "asymmetry": 0.66}, "Pt2": {"Vzz_1e21_V_per_m2": 6.41, "asymmetry": 0.29}}}, "ground_state": {"method": "r²SCAN", "program": "our DFT code", "energy_above_hull_meV_per_atom": 63, "magnetic_order": "ferromagnetic"}, "notes_on_the_results": {"notes": ["By Löwdin's projections in our DFT code, Ir's d orbitals hold 7.95 electrons, and dxy + dx²−y² − (dxz + dyz)/2 − dz² is −0.19, with z along the axis of Vzz. These counts move charge from anions to cations, so they compare only between sites with like neighbours, and to about 0.03 electron. A positive imbalance makes Vzz more positive, but uneven p orbitals, which aren't counted, often outweigh it.", "The gradient at Pt1 and Pt2 is what is left of large parts that cancel.", "The gradient at Ir is less sure than the known error says.", "The gradient at Ni1 and Ni2 is less sure than the known error says. In our repeats of gradients over 0.3 × 10²¹ V/m² that passed our other checks, our DFT code's and VASP's sizes differed by over a quarter at 17 of 48 sites of Ni, against 4% of the sites of most other elements.", "At Ni1, Ni2, Pt1 and Pt2, a coarser mesh of k-points may change the gradient by up to a quarter, or by 0.04 × 10²¹ V/m² where it is small.", "We haven't compared a gradient at Pt1 and Pt2 with measurement, so the known error doesn't cover it."]}, "run_times": {"this_property": ["Our DFT code, r²SCAN single point with electric field gradients (9 atoms, 3,240 k-points, spin-polarised): 3.9 min on 16 vCPUs (Intel Xeon).", "Our DFT code, r²SCAN single point with electric field gradients on a coarser k-mesh as a check (9 atoms, 1,728 k-points, spin-polarised): 3.6 min on 16 vCPUs (Intel Xeon).", "Our DFT code, r²SCAN single point (9 atoms, 864 k-points, spin-polarised): 2.8 min on 16 vCPUs (Intel Xeon).", "Together these used 2.7 vCPU-hours."]}}